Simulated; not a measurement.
{"formula": "Ca2Zn15In2", "space_group": "R-3m", "property": "relaxed structure and formation energy", "method": {"name": "r²SCAN", "program": "dft", "known_error": "On alloys and other crystals with few anions or none in our tests, it missed measured formation enthalpies by 0.05 eV per atom and volumes by 1.5% on average. Its competing phases and elements may have used any of our builds. Put on one zero, their energies agreed within 0.13 meV per atom in nine of ten, but about one magnetic run in fifty ended in another state."}, "notes": ["A learned potential took the relaxation's first steps, and DFT finished it. No distortion of lower symmetry was looked for, except any that an order of spins or orbitals brings, so the crystal may be unstable against one.", "The hull is built from a list of measured and predicted phases of these elements, in the same method. Most of those were relaxed by a learned potential and then loosely by DFT, which in a few left the potential's cell as it was.", "The states at the Fermi level are averaged over about 0.1 eV.", "A label such as Zn1 counts that element's sites, in the structure's order.", "The formation energy is relative to fcc Ca, hcp Zn and tetragonal In.", "Our list of phases has no other structure of this formula, so none was compared."], "values": {"formation_energy_eV_per_atom": -0.188, "energy_above_hull_meV_per_atom": 56, "cohesive_energy_eV_per_atom": 1.82, "band_gap_eV": 0.0, "states_at_fermi_level_per_eV_per_atom": 0.24, "unenhanced_sommerfeld_coefficient_mJ_per_K2_per_mol_of_atoms": 0.58, "density_g_per_cm3": 6.72, "volume_Å3_per_atom": 16.78, "magnetic_order": "none", "dimensions_of_bonding": 3, "is_polar": false, "nearest_neighbours_Å": {"Zn–Zn": 2.55, "Zn–In": 2.76, "Ca–In": 3.13}, "neighbours": {"Ca": "1 In at 3.13 Å and 18 Zn (9 at 3.18, 3 at 3.35 and 6 at 3.52 Å)", "Zn1": "8 Zn (4 at 2.62 and 4 at 2.70 Å), 2 In at 2.76 Å and 2 Ca at 3.52 Å [icosahedron]", "Zn2": "8 Zn at 2.62 to 2.82 Å, 2 In at 3.14 Å and 2 Ca at 3.18 Å", "Zn3": "8 Zn at 2.55 to 2.74 Å, 1 In at 2.91 Å and 3 Ca (1 at 3.18, 1 at 3.35 and 1 at 3.52 Å) [distorted icosahedron]", "In": "12 Zn (3 at 2.76, 3 at 2.91 and 6 at 3.14 Å), 1 In at 2.79 Å and 1 Ca at 3.13 Å"}, "lowest_mixture_of_other_formulas": [{"formula": "Ca4Zn51", "space_group": "R-3", "share_of_atoms": 0.851, "formation_energy_eV_per_atom": -0.196, "structure_is_from": "the Materials Project"}, {"formula": "CaIn2", "space_group": "P6_3/mmc", "share_of_atoms": 0.13, "formation_energy_eV_per_atom": -0.594, "structure_is_from": "the Materials Project"}, {"formula": "In", "share_of_atoms": 0.019}], "energy_above_that_mixture_meV_per_atom": 56}, "structure": {"cell": {"a": 9.159, "c": 13.162}, "sites": [["Ca", "6c", 0, 0, 0.3437], ["Zn", "9d", 0.5, 0, 0.5], ["Zn", "18f", 0.3077, 0, 0], ["Zn", "18h", 0.1597, 0.8403, 0.4895], ["In", "6c", 0, 0, 0.106]], "relaxed_in": "r²SCAN", "before_relaxation": {"source": "a calculated one from the Alexandria database", "space_group": "R-3m", "cell": {"a": 9.282, "c": 13.422}, "sites": [["Ca", "6c", 0, 0, 0.3429], ["Zn", "9d", 0.5, 0, 0.5], ["Zn", "18f", 0.3098, 0, 0], ["Zn", "18h", 0.1581, 0.8419, 0.4887], ["In", "6c", 0, 0, 0.1054]]}}, "notes_on_the_results": {"notes": ["No lower state came from starting with parallel spins.", "Its electrons could fill whole bands, but these overlap the next by at least 0.84 eV."]}, "run_times": {"relaxation_and_ground_state": ["The learned potential PET-MAD, first guess at the structure, which DFT may not use (19 atoms): 13 s on 4 vCPUs (Intel Xeon).", "r²SCAN single point, 2 runs (19 atoms): 21 s (108 k-points, light settings) and 25 s (32 k-points, spin-polarised) on 4 vCPUs (Intel Xeon).", "r²SCAN single point, 3 runs (19 atoms): from 6 s to 11 s (both of those: 108 k-points, spin-polarised, light settings) on 16 vCPUs, summing to 27 s.", "r²SCAN relaxation, 2 runs (19 atoms): 12 s (112 k-points, 5 steps) and 21 s (7×7×7 k-mesh, 4 steps) on 16 vCPUs.", "r²SCAN single point with band energies (19 atoms, 175 k-points, bands at 100 k-points): 20 s on 16 vCPUs (Intel Xeon).", "Together these used 25 vCPU-minutes."]}}